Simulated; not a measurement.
{"formula": "NaLiTeCl6", "space_group": "P-31c", "property": "electric field gradients and quadrupole couplings", "method": {"name": "r²SCAN+rVV10", "program": "dft", "known_error": "In our tests on 74 crystals, 83 quadrupole couplings of various elements lay typically 10% from the measured ones, and within 25% four times in five, though small ones can be far off."}, "notes": ["The gradients are for atoms at rest. Vzz is the tensor's principal value of largest size. A coupling is the size of eQVzz/h, for the isotope's tabulated quadrupole moment Q (Stone, IAEA, INDC(NDS)-0833, 2021).", "Spin–orbit coupling is left out, which can move the gradients at and beside Te. In our tests it moved some heavy elements' by next to nothing, and Bi's in Bi₂Se₃ by over half.", "The remaining notes are on the crystal's structure and ground state.", "The gap of a halide in r²SCAN+rVV10 is typically 25 to 35% too narrow, by our tests.", "With spin–orbit coupling a gap in r²SCAN+rVV10 is usually too narrow, so it needn't be nearer the real one than the gap without."], "structure": {"cell": {"a": 6.484, "c": 12.109}, "sites": [["Na", "2b", 0, 0, 0], ["Li", "2c", "1/3", "2/3", 0.25], ["Te", "2d", "2/3", "1/3", 0.25], ["Cl", "12i", -0.0018, 0.354, 0.6303]], "relaxed_in": "r²SCAN+rVV10", "starting_structure": "a calculated one from the Alexandria database"}, "values": {"sites": {"Na": {"Vzz_1e21_V_per_m2": -0.073, "asymmetry": 0.0, "isotope": "23Na", "quadrupole_coupling_size_MHz": 0.182, "highest_NQR_line_MHz": 0.091}, "Li": {"Vzz_1e21_V_per_m2": 0.0}, "Te": {"Vzz_1e21_V_per_m2": -0.176, "asymmetry": 0.0}, "Cl": {"Vzz_1e21_V_per_m2": 16.5, "asymmetry": 0.28, "Vzz_axis": "towards a neighbouring Te", "isotope": "35Cl", "quadrupole_coupling_size_MHz": 32.6, "highest_NQR_line_MHz": 16.5}}}, "ground_state": {"method": "r²SCAN+rVV10", "program": "dft", "energy_above_hull_meV_per_atom": 9, "magnetic_order": "none"}, "notes_on_the_results": {"notes": ["By Löwdin's projections, Cl's p orbital along the axis of Vzz holds 1.62 electrons, and the two across it 1.94 each on average. These counts move charge from anions to cations, so they compare only between sites with like neighbours, and to about 0.03 electron. In our tests such counts followed large changes of a gradient, but not always those of about 10%.", "At Li, Vzz is under 0.005 in size, and is counted as zero."]}, "run_times": {"this_property": ["r²SCAN+rVV10 single point with electric field gradients (18 atoms, 108 k-points): 7 s on 16 vCPUs (Intel Xeon).", "r²SCAN+rVV10 single point (18 atoms, 108 k-points): 12 s on 16 vCPUs (Intel Xeon).", "Together these used 5.1 vCPU-minutes."]}}